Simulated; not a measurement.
{"formula": "V12AuGa3", "space_group": "Pmmm", "property": "magnetic moments under pressure", "method": {"name": "r²SCAN, from cells of slightly less and more volume with the shape and atoms relaxed, at 0 K", "program": "dft", "known_error": "In our tests of r²SCAN on three strongly magnetic metals, the net moment's fall with pressure was within 12% of the measured one in two of them, but three times too small in YFe₂, and in 29 crystals whose d ln m/d ln V was 1 or more, another meta-GGA found no magnetic order in half, and typically differed by a factor of two in the rest."}, "notes": ["r²SCAN can give V, Cr or Mn moments that are too large, or that the real metal lacks, and may then make it far too soft. In one test, on ten metals in which a third or more of the atoms were of those elements and had at least 1 μB, three bulk moduli were 24 to 43% below the measured ones, and the rest within 18%.", "The values leave out spin–orbit coupling.", "The remaining notes are on the crystal's structure and ground state.", "r²SCAN can give a metal moments that are too large, or that the real one lacks, and can choose the wrong order."], "caution": "The crystal's structure or ground state is in some doubt; see the notes after the results.", "structure": {"cell": {"a": 4.821, "b": 4.816, "c": 9.654}, "sites": [["V", "2i", 0.248, 0, 0], ["V", "2j", 0.2502, 0, 0.5], ["V", "2r", 0, 0.5, 0.1248], ["V", "2r", 0, 0.5, 0.3733], ["V", "4v", 0.5, 0.2496, 0.2528], ["Au", "1f", 0.5, 0.5, 0], ["Ga", "1h", 0.5, 0.5, 0.5], ["Ga", "2q", 0, 0, 0.2505]], "relaxed_in": "r²SCAN", "starting_structure": "a calculated one from the Alexandria database"}, "values": {"log_moment_slope_with_log_volume": 4.06, "hydrostatic_bulk_modulus_GPa": 139}, "ground_state": {"method": "r²SCAN", "program": "dft", "energy_above_hull_meV_per_atom": 20, "magnetic_order": "antiferromagnetic"}, "notes_on_the_results": {"notes": ["With 2% less and more volume (steps of 0.02 in ln V), and the shape and atoms relaxed, in the same magnetic order, the pressure changes by +2.89 and −2.68 GPa, which is a bulk modulus of 139 GPa. Each 1% of volume changes a by 0.33%, b by 0.32% and c by 0.35%.", "The integral of the spin density's size, which is 0.96 μB per atom, changes by −8.53% when squeezed and by +7.69% when stretched, so d ln m/d ln V is 4.06.", "The remaining notes are on the crystal's structure and ground state.", "In its magnetic order, a distortion shifts atoms by up to 0.08 Å, which is averaged out in the structure that is given."]}, "run_times": {"this_property": ["r²SCAN relaxation in a fixed cell, 7 runs (16 atoms, 384 k-points, spin-polarised): from 4.5 min (6 steps) to 13 min (5 steps) on 16 vCPUs, summing to 70 min."]}}